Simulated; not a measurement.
{"formula": "K5BaZrAs4", "space_group": "Cc", "property": "electric field gradients and quadrupole couplings", "method": {"name": "r²SCAN+rVV10", "program": "dft", "known_error": "In our tests on 74 crystals, none a known magnet or with a U, 83 quadrupole couplings lay typically 10% from the measured ones, but small ones can be far off, and in four salts with nearly degenerate d orbitals Fe's Mössbauer splittings were mostly 1.6 to 3 times too large."}, "notes": ["The gradients are for atoms at rest. Vzz is the tensor's principal value of largest size. A coupling is the size of eQVzz/h, for the isotope's tabulated quadrupole moment Q (Stone, IAEA, INDC(NDS)-0833, 2021). A site's number counts its element's sites in the structure's order.", "The gradients are those of the magnetic state, whose order, uneven filling of the orbitals or slight distortion can give a site a gradient or an asymmetry that the structure's symmetry forbids. Where it makes a site's atoms differ, the largest is given. An NQR line leaves out the hyperfine field of that order, which would split it."], "caution": "Some of these results are doubtful; see the notes after them.", "values": {"sites": {"K1": {"Vzz_1e21_V_per_m2": -1.96, "asymmetry": 0.21, "isotope": "39K", "quadrupole_coupling_size_MHz": 2.86, "highest_NQR_line_MHz": 1.44}, "K2": {"Vzz_1e21_V_per_m2": 2.18, "asymmetry": 0.8, "isotope": "39K", "quadrupole_coupling_size_MHz": 3.17, "highest_NQR_line_MHz": 1.75}, "K3": {"Vzz_1e21_V_per_m2": 1.96, "asymmetry": 0.68, "isotope": "39K", "quadrupole_coupling_size_MHz": 2.85, "highest_NQR_line_MHz": 1.53}, "K4": {"Vzz_1e21_V_per_m2": 1.97, "asymmetry": 0.38, "isotope": "39K", "quadrupole_coupling_size_MHz": 2.87, "highest_NQR_line_MHz": 1.47}, "K5": {"Vzz_1e21_V_per_m2": -1.77, "asymmetry": 0.86, "isotope": "39K", "quadrupole_coupling_size_MHz": 2.59, "highest_NQR_line_MHz": 1.44}, "Ba": {"Vzz_1e21_V_per_m2": -9.86, "asymmetry": 0.1, "isotope": "137Ba", "quadrupole_coupling_size_MHz": 56.3, "highest_NQR_line_MHz": 28.2}, "Zr": {"Vzz_1e21_V_per_m2": -1.86, "asymmetry": 0.74, "isotope": "91Zr", "quadrupole_coupling_size_MHz": 7.93, "highest_NQR_line_MHz": 2.19}, "As1": {"Vzz_1e21_V_per_m2": 12.5, "asymmetry": 0.68, "Vzz_axis": "at 90° to its shortest bond (to Zr)", "isotope": "75As", "quadrupole_coupling_size_MHz": 93.9, "highest_NQR_line_MHz": 50.4}, "As2": {"Vzz_1e21_V_per_m2": -14.7, "asymmetry": 0.55, "Vzz_axis": "towards a neighbouring Zr", "isotope": "75As", "quadrupole_coupling_size_MHz": 111, "highest_NQR_line_MHz": 58.2}, "As3": {"Vzz_1e21_V_per_m2": -9.35, "asymmetry": 0.61, "Vzz_axis": "towards a neighbouring Zr", "isotope": "75As", "quadrupole_coupling_size_MHz": 70.3, "highest_NQR_line_MHz": 37.3}, "As4": {"Vzz_1e21_V_per_m2": 12.9, "asymmetry": 0.92, "Vzz_axis": "at 89° to its shortest bond (to Zr)", "isotope": "75As", "quadrupole_coupling_size_MHz": 97.1, "highest_NQR_line_MHz": 55.0}}}, "structure": {"cell": {"a": 10.512, "b": 18.226, "c": 8.114, "beta": 91.23}, "sites": [["K", "4a", 0, 0.031, 0], ["K", "4a", 0.0028, 0.3634, 0.3211], ["K", "4a", 0.2202, 0.4302, 0.7936], ["K", "4a", 0.2877, 0.0684, 0.3354], ["K", "4a", 0.2931, 0.2641, 0.4971], ["Ba", "4a", 0.2035, 0.2345, 0.0013], ["Zr", "4a", 0.0029, 0.1658, 0.606], ["As", "4a", -0.0037, 0.3018, 0.7116], ["As", "4a", 0.0041, 0.1731, 0.286], ["As", "4a", 0.2052, 0.101, 0.7242], ["As", "4a", 0.292, 0.3981, 0.1921]], "relaxed_in": "r²SCAN+rVV10", "starting_structure": "a guess, made by putting other elements into another crystal's structure, and relaxing or resizing it with learned potentials"}, "ground_state": {"method": "r²SCAN+rVV10", "program": "dft", "energy_above_hull_meV_per_atom": 23, "magnetic_order": "ferromagnetic", "kind_of_order_is_decided_in_this_method": false}, "notes_on_the_results": {"notes": ["By Löwdin's projections, As1's p orbital along the axis of Vzz holds 1.35 electrons, and the two across it 1.46 each on average; As2's p orbital along the axis of Vzz holds 1.46 electrons, and the two across it 1.41 each on average; As4's p orbital along the axis of Vzz holds 1.36 electrons, and the two across it 1.48 each on average. These counts move charge from anions to cations, so they compare only between sites with like neighbours, and to about 0.03 electron. In our tests an imbalance of under 0.2 electron followed the gradient poorly.", "At K1, K2, K3, K4, K5, Ba and Zr, a coarser mesh of k-points may change the gradient by up to a quarter, or by 0.04 × 10²¹ V/m² where it is small.", "Where the asymmetry is near 1, Vzz's sign and axis say little.", "The remaining notes are on the crystal's structure and ground state.", "The magnetic order is undecided, since a rougher run with opposed spins, which are slight within the atomic spheres, ended near or below parallel spins and wasn't followed up. DFT often gives a metal weak moments that the real one lacks, so this one's may not be real.", "The ground state's Fermi level lies about 0.1 eV below a gap of about 1.5 eV, with 2 holes between them for every 22 atoms."]}, "run_times": {"this_property": ["r²SCAN+rVV10 single point with electric field gradients, 2 runs (22 atoms, spin-polarised): 8.4 min (120 k-points) and 15 min (252 k-points) on 16 vCPUs (Intel Xeon).", "r²SCAN+rVV10 single point (22 atoms, 120 k-points, spin-polarised): 20 min on 16 vCPUs (Intel Xeon).", "Together these used 11 vCPU-hours."]}}